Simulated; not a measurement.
{"formula": "LiCeAc2S5", "space_group": "Cmc2_1", "property": "magnetic ordering temperature, exchange couplings and magnons", "method": {"name": "r²SCAN linear response, with a classical Monte Carlo", "program": "The DFT code and UppASD 6.0.2", "known_error": "Our tests had too few crystals with such spins to give its error."}, "notes": ["These values belong to the calculated collinear order, which may well not be the real one, and another order would have others.", "The spins are turned slightly, with all the electrons free to relax, and the energy is mapped on E = −Σ J e·e over pairs of unit vectors, so a positive J favours parallel spins.", "The response is on a k-mesh of 32 points, with 372 empty bands and a smearing of 0.05 eV.", "The Curie–Weiss temperature is much rougher than an ordering temperature, and can have the wrong sign where couplings compete.", "With the same couplings, quantum spins S would have mean-field and Curie–Weiss temperatures (S + 1)/S times as large as these classical ones.", "The remaining notes are on the crystal's structure and ground state.", "r²SCAN leaves the 4f electron of trivalent Ce at the Fermi level, which can make an insulator a metal. A partly filled 4f shell has several states in r²SCAN, and a calculation can end in one that is up to 0.1 eV per atom above the lowest.", "Beside the open 4f shell of trivalent Ce, Eu or Yb, the gap in r²SCAN usually opens at the 4f levels, and was 4 to 8 times too narrow in our tests on five oxides.", "r²SCAN can choose the wrong magnetic order, or give one to a crystal that really has none."], "caution": "Some of these results are doubtful; see the notes after them.", "structure": {"cell": {"a": 4.206, "b": 17.185, "c": 12.374}, "sites": [["Li", "4a", 0, 0.0121, 0], ["Ce", "4a", 0, 0.3046, 0.4817], ["Ac", "4a", 0, 0.3787, 0.1814], ["Ac", "4a", 0, 0.3885, 0.7977], ["S", "4a", 0, 0.0027, 0.1965], ["S", "4a", 0, 0.138, 0.4825], ["S", "4a", 0, 0.1956, 0.138], ["S", "4a", 0, 0.2075, 0.8242], ["S", "4a", 0, 0.4578, 0.4198]], "relaxed_in": "r²SCAN", "starting_structure": "a calculated one from the Alexandria database"}, "values": {"neel_temperature_K": null}, "ground_state": {"method": "r²SCAN", "program": "dft", "energy_above_hull_meV_per_atom": 27, "magnetic_order": "antiferromagnetic", "kind_of_order_is_decided_in_this_method": false}, "notes_on_the_results": {"notes": ["Because of the f moments of Ce, none of the figures below is given as a value.", "In this calculation it has a gap of only 0.09 eV. That is judged on a k-mesh, between whose points so narrow a gap may close. Its spins are Ce 1.00 μB, with what they induce around them. Spin–orbit coupling is left out, and the functional describes the f moments of Ce badly, so what follows may be far from the truth.", "The chief couplings in meV, each with the first atom's number of such neighbours and how their spins lie: Ce–Ce −0.07 (2 at 4.21 Å, opposed), +0.08 (4 at 6.80 Å, half opposed), −0.01 (4 at 9.03 Å, half opposed).", "All of one atom's couplings add up to: Ce +0.14 meV. In such a sum each counts as positive where it favours this order. The model fades them out between 7 and 14 Å, and each sum is of the faded ones, though the chief couplings are given whole.", "Cooled in UppASD, the model ends in a spiral or canted state, 0.07 meV per spin below this order. That gain is 51.8% of the cooled state's energy. In that state the Ce–Ce pairs at 4.21 Å that are opposed in this order have a mean cosine of −0.42, and the Ce–Ce pairs at 6.80 Å that are opposed in this order have a mean cosine of +0.54.", "In a classical Monte Carlo (UppASD) the cooled state orders at 0.56 K, against 1.1 K in mean field. That state isn't the collinear order that was calculated. Couplings from small turns may not hold so far from the calculated order, so they suggest only that turning some spins would lower it. The Curie–Weiss temperature is +0.47 K for these classical spins.", "In our tests this response put near neighbours' couplings up to about 4 meV too far in favour of the order that it started from. With couplings as weak as these, that can decide whether the order is stable, and raise its temperature and its magnons' energies and speeds.", "The remaining notes are on the crystal's structure and ground state.", "The magnetic order is undecided, since the states that were compared may fill their orbitals differently.", "The ground state's band edges weren't searched for again with spin–orbit coupling, so its gap with that may be too wide."]}, "run_times": {"this_property": ["r²SCAN single point (36 atoms, 20 k-points, spin-polarised, light settings): 3.2 min on 16 vCPUs (Intel Xeon).", "r²SCAN single point with exchange couplings (36 atoms, 32 k-points, spin-polarised): 21 min on 32 vCPUs (Intel Xeon).", "UppASD, classical Heisenberg Monte Carlo temperature scan with the model's ground state (4 spins and 104 couplings per cell, supercells of some thousands of spins): 18 s on 16 vCPUs (AMD EPYC).", "Together these used 12 vCPU-hours."]}}